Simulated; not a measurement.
{"material": "amorphous Zn₇₄Sn₁₉Ge₇ oxide", "family": "amorphous oxide semiconductors", "design": {"base": "Zn", "second": "Ge", "second_percent": 7, "third": "Sn", "third_percent": 19, "fourth": null, "fourth_percent": 0}, "nominal_atomic_percent": {"Ge": 3.1, "O": 55.75, "Sn": 8.41, "Zn": 32.74}, "method": "One cell of this glass, which learned potentials quenched from the melt and DFT then relaxed. One cell's values scatter about the glass's. Springs kept the hot anions from pairing. So fast a quench leaves more disorder than a real glass has, and the composition may really crystallise or unmix. VASP then calculated the cells in r²SCAN+rVV10 at one k-point, without spin. A cell counts as relaxed if no force is over 0.15 eV/Å. A learned potential proposes how the ions follow a strain or a field, and directions in which it slides are pinned. That can leave one cell's modulus a fifth too high. The moduli are Voigt's averages, an upper bound. Neighbours are counted within 1.32 times the cation's usual distance to its three nearest anions, and their means are over the cations. The mean bond length averages each kind of bond's median. The formation energy is from the elements' crystals and molecules, whose runs had their own cutoff and k-meshes, with no correction. The electrons' responses are plain r²SCAN's. The spectrum is of independent electrons on a finer mesh, with the empty bands raised by HSE06's shift. Tauc's line is fitted where α is 30,000 to 200,000 per cm, and no gap is given where it ends well below the cells' lowest transitions. The index is at 633 nm, from ε∞ in a finite field, with that spectrum's dispersion.", "check_against_measurements": {"summary": "Against measurements on dense films and bulk glasses of oxides and oxynitrides, this method's mean error, and its root-mean-square error in a change, were: density 1% low and 5% (45 cases); Young's modulus 18% low and 21% (29 cases); index 1% high and 3% (34 cases); dielectric constant κ 3% low and 37% (76 cases); Tauc gap 13% low and 23% (31 cases, and 1 with no value). Over amorphous materials of all sorts, they were 1% high and 2% for 50 bond lengths, and 1% high and 13% for 53 coordination numbers. No formation energy or thermal conductivity was compared.", "properties": {"density": {"bar": "met", "least_change_taken_as_resolved": "12%"}, "Young's modulus": {"bar": "missed, with an error in a change of 21% (23% among films), against a bar of 11% and 64% for predicting no change", "least_change_taken_as_resolved": "26%"}, "refractive index": {"bar": "missed, with an error in a change of 4.1% among films, against a bar of 3.5% and 19% for predicting no change", "least_change_taken_as_resolved": "7%"}, "dielectric constant κ": {"bar": "missed, with an error in a change of 37% (45% among films), against a bar of 15% and 90% for predicting no change", "least_change_taken_as_resolved": "57%"}, "mean bond length": {"bar": "missed, with an error in a change of 2.7% among films, against a bar of 2% and 22% for predicting no change", "least_change_taken_as_resolved": "4%"}, "mean coordination number": {"bar": "missed, with an error in a change of 13% (15% among films), against a bar of 10% and 69% for predicting no change", "least_change_taken_as_resolved": "17%"}}}, "atoms_in_the_cell": {"Ge": 3, "O": 57, "Sn": 9, "Zn": 33}, "density_g_per_cm3": 5.828, "youngs_modulus_gpa": 97.835, "mean_coordination": 4.556, "mean_bond_length_angstrom": 1.992, "formation_energy_ev_per_atom": -1.632, "bulk_modulus_gpa": 81.848, "shear_modulus_gpa": 37.606, "failures": [], "structure_from_the_learned_potential": {"cubic_cell_side_angstrom": 10.824, "positions_angstrom": {"Ge": [[0.589, 4.152, 10.706], [2.536, 4.379, 8.412], [4.57, 0.893, 0.189]], "O": [[3.474, 10.623, 1.355], [6.183, 1.171, 10.209], [2.812, 9.036, 3.746], [4.765, 5.109, 1.014], [9.468, 7.023, 3.503], [10.791, 9.383, 5.058], [3.319, 3.09, 7.556], [5.648, 6.968, 10.125], [2.744, 3.021, 2.696], [4.638, 5.184, 4.112], [9.205, 9.872, 0.069], [0.993, 8.469, 1.124], [3.905, 9.781, 6.334], [2.004, 5.019, 0.381], [1.891, 4.006, 5.465], [8.32, 7.163, 0.293], [7.446, 4.103, 1.791], [7.007, 9.297, 8.758], [6.892, 4.527, 9.906], [9.884, 5.738, 5.88], [6.608, 6.61, 2.456], [7.816, 3.559, 4.857], [8.943, 3.701, 7.659], [9.274, 1.849, 9.753], [8.853, 0.143, 7.693], [2.149, 0.687, 7.473], [9.915, 4.958, 10.29], [8.825, 0.706, 4.5], [7.703, 6.358, 7.921], [8.377, 1.475, 1.667], [4.14, 1.984, 5.233], [5.582, 8.265, 4.137], [0.071, 2.84, 0.94], [5.118, 1.992, 1.568], [5.508, 0.167, 3.597], [7.053, 6.148, 5.068], [4.083, 10.299, 9.751], [5.688, 0.979, 7.233], [10.232, 7.948, 9.121], [2.664, 7.987, 9.528], [1.782, 8.232, 6.74], [3.388, 2.079, 10.419], [8.186, 8.536, 5.742], [5.15, 7.195, 7.202], [3.675, 7.739, 1.596], [1.248, 3.336, 9.221], [1.717, 0.766, 4.613], [8.249, 9.417, 2.88], [3.865, 5.26, 9.114], [0.066, 2.412, 6.409], [1.371, 5.546, 7.854], [0.194, 0.47, 2.194], [10.453, 3.449, 3.549], [6.072, 4.408, 7.035], [1.472, 6.059, 3.489], [5.909, 9.511, 1.106], [0.967, 0.106, 10.236]], "Sn": [[1.988, 9.757, 5.437], [2.155, 2.132, 6.011], [2.295, 9.528, 0.025], [7.608, 7.74, 3.877], [4.578, 9.341, 2.678], [5.781, 5.677, 8.54], [6.774, 5.756, 0.687], [10.065, 0.849, 0.483], [8.024, 4.903, 6.364]], "Zn": [[1.063, 2.09, 2.849], [7.009, 0.483, 8.567], [7.015, 8.137, 7.214], [10.07, 10.246, 3.43], [10.151, 7.582, 5.335], [1.934, 1.478, 9.262], [5.626, 8.926, 10.079], [1.056, 7.413, 8.339], [10.153, 8.049, 0.382], [4.002, 0.206, 7.911], [5.115, 6.627, 5.325], [9.022, 6.447, 9.334], [0.313, 4.453, 6.539], [9.158, 3.263, 2.18], [3.518, 6.451, 10.751], [7.425, 0.434, 3.119], [4.221, 1.868, 3.296], [5.18, 0.184, 5.485], [9.791, 1.847, 7.852], [2.704, 4.639, 3.871], [8.577, 3.644, 9.546], [3.539, 8.198, 7.574], [9.474, 2.458, 4.946], [1.863, 7.656, 2.651], [9.073, 9.512, 8.951], [6.659, 4.64, 3.662], [10.525, 5.399, 3.749], [7.736, 9.005, 1.028], [3.523, 3.578, 0.943], [5.154, 2.817, 6.692], [9.009, 10.286, 5.928], [4.571, 6.305, 2.563], [6.864, 2.407, 0.774]]}}, "structure_relaxed_by_dft": {"cubic_cell_side_angstrom": 10.746, "positions_angstrom": {"Ge": [[0.591, 4.113, 10.624], [2.512, 4.313, 8.305], [4.576, 0.854, 0.228]], "O": [[3.397, 10.581, 1.392], [6.137, 1.24, 10.095], [2.796, 8.984, 3.759], [4.731, 5.072, 1.011], [9.416, 7.005, 3.409], [10.728, 9.343, 5.027], [3.333, 2.95, 7.578], [5.597, 6.918, 10.047], [2.715, 3.009, 2.709], [4.592, 5.141, 4.073], [9.109, 9.802, 0.071], [0.959, 8.393, 1.143], [3.918, 9.674, 6.325], [1.996, 4.98, 0.399], [1.951, 4.053, 5.598], [8.255, 7.116, 0.265], [7.377, 4.163, 1.88], [6.959, 9.235, 8.705], [6.837, 4.455, 9.879], [9.81, 5.699, 5.779], [6.437, 6.877, 2.293], [7.722, 3.444, 4.878], [9.0, 3.742, 7.583], [9.19, 1.823, 9.645], [8.827, 0.129, 7.62], [2.108, 0.589, 7.351], [9.829, 4.929, 10.263], [8.748, 0.684, 4.421], [7.65, 6.306, 7.847], [8.302, 1.528, 1.609], [4.136, 1.962, 5.213], [5.544, 8.279, 4.195], [0.069, 2.801, 0.936], [5.11, 2.004, 1.58], [5.476, 0.183, 3.565], [6.996, 6.048, 4.927], [4.038, 10.228, 9.689], [5.712, 0.929, 7.166], [10.168, 7.89, 9.067], [2.651, 7.928, 9.463], [1.777, 8.101, 6.643], [3.359, 2.032, 10.382], [8.134, 8.449, 5.683], [5.124, 7.116, 7.149], [3.619, 7.733, 1.562], [1.224, 3.269, 9.143], [1.754, 0.785, 4.527], [8.162, 9.363, 2.814], [3.83, 5.211, 9.014], [0.094, 2.347, 6.325], [1.301, 5.495, 7.878], [0.199, 0.422, 2.156], [10.4, 3.427, 3.539], [6.059, 4.348, 6.996], [1.459, 6.04, 3.537], [5.799, 9.619, 1.047], [0.935, 0.071, 10.128]], "Sn": [[1.986, 9.723, 5.455], [2.17, 2.12, 5.961], [2.272, 9.451, 0.063], [7.549, 7.692, 3.817], [4.536, 9.291, 2.677], [5.744, 5.619, 8.486], [6.725, 5.751, 0.707], [9.985, 0.84, 0.465], [7.97, 4.878, 6.292]], "Zn": [[1.07, 2.016, 2.829], [7.025, 0.502, 8.534], [6.953, 8.105, 7.153], [9.979, 10.111, 3.366], [10.138, 7.531, 5.276], [1.95, 1.424, 9.179], [5.539, 8.858, 9.974], [1.051, 7.38, 8.277], [10.041, 7.973, 0.431], [4.008, 0.209, 7.859], [5.072, 6.613, 5.266], [8.981, 6.383, 9.239], [0.245, 4.405, 6.567], [9.101, 3.266, 2.167], [3.46, 6.391, 10.658], [7.363, 0.47, 3.029], [4.193, 1.845, 3.29], [5.223, 0.104, 5.449], [9.801, 1.81, 7.8], [2.647, 4.592, 3.898], [8.526, 3.619, 9.447], [3.518, 8.107, 7.535], [9.414, 2.402, 4.905], [1.818, 7.631, 2.686], [9.029, 9.437, 8.882], [6.506, 4.447, 3.7], [10.427, 5.363, 3.702], [7.596, 8.954, 0.973], [3.502, 3.533, 0.949], [5.172, 2.752, 6.656], [8.942, 10.208, 5.859], [4.494, 6.274, 2.533], [6.797, 2.5, 0.719]]}}, "run_times": ["melt and quench on the learned potential PET-MAD-S 1.6 (with VASP's single points, to correct its pressure), 6 runs (97 to 102 atoms): 1,674 to 4,631 s each on 16 vCPUs (AMD EPYC, Intel Xeon).", "r²SCAN+rVV10 relaxation in VASP, 6 runs (97 to 102 atoms): 491 to 1,962 s each on 16 vCPUs (AMD EPYC, Intel Xeon).", "r²SCAN response to a field in VASP, 4 runs (97 to 102 atoms): 1,827 to 4,547 s each on 16 vCPUs (AMD EPYC, Intel Xeon).", "r²SCAN+rVV10 force constants in VASP, 4 runs (97 to 102 atoms): 1,536 to 2,294 s each on 16 vCPUs (AMD EPYC, Intel Xeon).", "r²SCAN+rVV10 elastic constants in VASP, 6 runs (97 to 102 atoms): 2,814 to 3,266 s each on 16 vCPUs (AMD EPYC, Intel Xeon).", "HSE06 levels in VASP, 4 runs (97 to 102 atoms): 331 to 391 s each on 16 vCPUs (AMD EPYC, Intel Xeon).", "r²SCAN optical spectrum in VASP, 4 runs (97 to 102 atoms): 1,410 to 2,577 s each on 16 vCPUs (AMD EPYC, Intel Xeon)."]}